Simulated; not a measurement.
{"material": "amorphous SiO₂/largely crystalline HfO₂ with an oxide layer of 75% Nb and 25% Ac", "family": "dipole layers between amorphous silica and largely crystalline hafnia", "design": {"dopant": "Ac", "codopant": "Nb", "share": 75}, "added_cations_1e14_per_cm2": {"Ac": 1.81, "Nb": 5.44}, "method": "Learned potentials made this structure. NEP89 quenched the two films, and PET-MAD relaxed them, and then, with every mass set to 25 u, melted the middle of the stack at 5000 K, held it at 3200 K for 4.5 ps, cooled it to 1400 K in 9 ps and then to 100 K, and relaxed it. r²SCAN at 500 eV (PAW, Γ point, dipole correction) then relaxed it for up to 12 steps, towards 0.12 eV/Å. Atoms tagged 0 stayed where the potentials put them, and those tagged 2 moved as one body. The undoped stacks' and crystalline oxides' values were calculated beforehand in the DFT code, with the same PAW files. A threshold shift is the vacuum step of a blank, which is the same stack with a layer of HfO₂, less this stack's.", "check_against_measurements": "This method missed its check: for six elements, differences between mean shifts were 0.32 V off, where 0.25 was allowed and predicting no change gives 0.44. That supports a large change's direction, and not its size. The other quantities are unchecked. No measured shift was compared for Ac. No measured shift was compared for Nb.", "limits": "There is no silicon channel, gate metal or fixed charge, and the layer was put at the interface by hand. The potentials have no explicit long-range electrostatics. PET-MAD's energies favour large dipoles more than r²SCAN's do, so it probably exaggerates differences between layers. The slab's free faces can set its gap. The melt's height is fixed by an assumed volume for each oxide, which the added thickness mostly repeats.", "note": "This is one small glass. Its step scatters from glass to glass by 0.6 to 1.2 V, depending on the layer, so only the mean of many is a prediction. A state's shares are as the DFT code divides it among the atoms, and another division would give other shares.", "zero_of_the_shifts": "The blank only adds HfO₂ to HfO₂, which should shift nothing, yet its vacuum step lies 0.26 ± 0.05 V from that of the stack with no layer, for an unknown cause. So the zero of these shifts is unsure by about that much, and those from the blank were mostly more negative than the measured ones. This layer's mean shift is negative from the blank and positive from the stack with no layer, so the calculation doesn't show which way it moves a threshold.", "threshold_shift_of_all_cells_V": {"mean": -0.181, "standard_error": 0.074, "cells": 128, "mean_from_the_stack_with_no_layer": 0.084}, "r2SCAN": {"vacuum_step_hafnia_less_silica_eV": -0.801, "slab_gap_eV": 3.4, "highest_filled_state_shares": {"Si": 0.0, "O": 0.95, "Hf": 0.04, "Nb": 0.0, "Ac": 0.0}, "lowest_empty_state_shares": {"Si": 0.03, "O": 0.32, "Hf": 0.0, "Nb": 0.64, "Ac": 0.0}, "threshold_shift_V": -1.116, "largest_force_left_eV_per_angstrom": 0.167, "dopants": {"Ac": {"effective_coordination_number": 7.12, "oxygen_bond_angstrom": 2.643, "share_of_its_oxygens_on_Si": 0.29, "share_of_its_oxygens_on_Hf": 0.43}, "Nb": {"effective_coordination_number": 4.09, "oxygen_bond_angstrom": 1.887, "share_of_its_oxygens_on_Si": 0.17, "share_of_its_oxygens_on_Hf": 0.48}}, "Si_O_Si_bridges": 43, "oxygens_on_one_Si": 10, "O_O_bonds": 0}, "structure_from_the_learned_potentials": {"cell_angstrom": [10.5, 10.5, 30.0], "elements": "Si Si O O Si O Si O O O O O Si O O O Si O O O O Si O O Si O O O O O Si O O O O O O Si O O Si O O O Si O O O O O O Si O Si O O O Si O Si Si O Si Si Si Si Si O Si O Si O O O O Hf O Hf O O Hf O O Hf Hf Hf O Hf Hf O Hf O O O O O O O O Hf Hf O O O Hf Hf O Hf O O O O O Hf O O Hf Hf O O O Hf O O O O O Hf O O O Hf Hf O O O O Hf Hf Hf O O O O O Nb O O O O Nb O O Nb O Ac Nb Ac O O O Nb O O O O O O O Nb", "tags": "11101100101010010100111100111001100011101110011100100000011110100000011022212222111112112111122221212221221222112112221111211121112221221121212111111111111111111111111111", "positions_angstrom": [[9.762, 8.199, 11.655], [9.562, 3.673, 11.832], [6.9, 7.018, 10.838], [8.092, 8.083, 7.889], [0.143, 2.585, 9.218], [8.448, 7.781, 12.641], [3.524, 4.917, 7.914], [3.116, 3.634, 6.97], [2.894, 0.864, 10.588], [4.098, 6.416, 5.422], [4.1, 3.433, 11.671], [0.769, 2.7, 5.993], [2.616, 0.371, 12.107], [2.774, 8.664, 6.392], [2.64, 6.227, 7.555], [7.326, 1.378, 10.05], [5.498, 5.743, 6.054], [0.034, 3.654, 10.465], [1.29, 6.825, 5.466], [4.812, 10.078, 5.986], [3.929, 6.137, 11.544], [4.352, 4.726, 10.766], [9.556, 7.586, 10.177], [3.585, 1.185, 13.118], [6.309, 0.128, 6.18], [5.06, 5.32, 7.561], [5.194, 10.29, 10.493], [0.322, 7.481, 12.641], [3.388, 4.626, 9.484], [6.863, 2.955, 7.624], [2.055, 2.389, 6.949], [4.959, 1.905, 9.071], [2.909, 9.248, 12.301], [10.346, 6.828, 7.807], [1.585, 2.335, 8.507], [8.13, 5.674, 8.902], [1.096, 0.837, 12.363], [6.449, 0.553, 11.196], [5.983, 1.642, 12.286], [6.619, 6.899, 5.998], [10.222, 0.844, 11.488], [10.332, 1.139, 9.893], [5.642, 7.982, 12.941], [3.594, 10.123, 8.421], [2.75, 7.057, 6.161], [8.276, 4.62, 11.369], [5.906, 4.742, 10.288], [7.185, 9.722, 11.751], [6.418, 1.572, 5.421], [9.166, 7.465, 5.566], [9.277, 2.044, 12.074], [3.431, 10.082, 6.815], [10.021, 4.987, 6.056], [7.791, 7.989, 6.281], [2.642, 0.963, 6.451], [6.151, 4.342, 5.447], [6.517, 0.387, 7.765], [1.76, 9.477, 17.115], [9.795, 9.789, 11.58], [4.12, 0.596, 9.58], [4.652, 2.45, 12.847], [9.66, 3.036, 7.976], [7.337, 5.485, 10.354], [9.029, 7.041, 8.728], [10.364, 6.546, 6.196], [6.956, 3.012, 5.99], [6.589, 1.735, 8.651], [8.534, 3.008, 5.594], [9.867, 3.431, 6.401], [10.129, 4.271, 13.221], [6.967, 8.136, 12.016], [7.341, 9.453, 5.728], [6.015, 7.422, 24.573], [8.407, 9.171, 22.566], [3.207, 0.421, 24.52], [5.477, 3.963, 18.988], [5.686, 2.172, 22.762], [9.824, 0.418, 23.051], [6.014, 0.422, 24.573], [3.158, 9.172, 22.563], [0.317, 7.162, 19.031], [7.01, 3.867, 20.571], [4.472, 3.941, 17.206], [2.912, 2.191, 20.485], [0.369, 3.856, 19.157], [7.158, 9.171, 24.15], [4.3, 7.425, 20.921], [8.172, 2.185, 20.386], [4.573, 7.421, 23.046], [7.03, 7.389, 20.73], [3.073, 9.246, 20.465], [9.651, 8.582, 15.208], [7.07, 0.379, 20.337], [5.686, 5.671, 22.761], [3.157, 2.172, 22.564], [0.765, 0.418, 24.576], [3.157, 5.674, 22.564], [1.753, 0.467, 20.814], [8.455, 3.922, 24.525], [8.174, 5.583, 20.501], [1.91, 5.668, 24.151], [6.014, 3.922, 24.575], [0.435, 9.17, 22.763], [0.332, 10.359, 17.117], [7.16, 5.67, 24.151], [1.91, 2.169, 24.151], [9.552, 3.822, 20.913], [7.159, 2.17, 24.151], [0.765, 3.919, 24.579], [3.205, 3.921, 24.519], [6.904, 5.666, 18.803], [4.673, 9.19, 19.159], [8.407, 2.172, 22.567], [5.745, 7.452, 19.177], [9.891, 9.122, 19.04], [3.207, 7.422, 24.522], [9.822, 7.419, 23.051], [4.574, 3.922, 23.047], [4.308, 0.451, 20.906], [1.633, 2.185, 18.84], [6.853, 2.302, 18.548], [2.959, 5.729, 20.429], [0.435, 5.669, 22.764], [4.375, 2.073, 19.032], [1.788, 3.959, 20.675], [1.802, 7.548, 20.353], [0.434, 2.17, 22.766], [8.289, 9.084, 20.422], [4.311, 3.994, 20.752], [2.155, 9.859, 18.684], [0.766, 7.419, 24.576], [1.911, 9.168, 24.15], [9.822, 3.919, 23.052], [7.319, 8.819, 18.616], [8.456, 7.422, 24.526], [8.456, 0.42, 24.524], [9.577, 7.39, 20.86], [0.434, 0.553, 19.262], [4.574, 0.423, 23.048], [9.077, 9.229, 17.118], [5.685, 9.172, 22.76], [9.541, 0.42, 20.869], [8.407, 5.673, 22.566], [7.609, 4.219, 16.773], [6.498, 1.903, 15.511], [0.197, 3.83, 15.241], [4.707, 3.202, 14.215], [0.523, 5.914, 15.143], [1.34, 7.884, 17.289], [1.683, 5.567, 18.73], [7.492, 6.065, 16.754], [1.908, 3.292, 15.165], [3.302, 6.962, 14.297], [7.813, 2.217, 16.59], [9.353, 2.488, 15.416], [3.078, 5.736, 16.576], [9.784, 7.004, 14.313], [3.933, 1.77, 15.987], [0.215, 4.111, 17.068], [5.849, 6.912, 16.863], [8.171, 0.403, 17.029], [5.542, 0.505, 19.055], [2.784, 9.977, 16.04], [9.641, 5.527, 19.122], [9.573, 2.17, 18.904], [8.927, 7.147, 17.329], [4.32, 5.899, 18.906], [8.152, 6.222, 14.882], [5.407, 0.297, 17.309], [3.793, 7.597, 12.746]]}, "structure_after_r2SCAN": {"cell_angstrom": [10.5, 10.5, 30.0], "elements": "Si Si O O Si O Si O O O O O Si O O O Si O O O O Si O O Si O O O O O Si O O O O O O Si O O Si O O O Si O O O O O O Si O Si O O O Si O Si Si O Si Si Si Si Si O Si O Si O O O O Hf O Hf O O Hf O O Hf Hf Hf O Hf Hf O Hf O O O O O O O O Hf Hf O O O Hf Hf O Hf O O O O O Hf O O Hf Hf O O O Hf O O O O O Hf O O O Hf Hf O O O O Hf Hf Hf O O O O O Nb O O O O Nb O O Nb O Ac Nb Ac O O O Nb O O O O O O O Nb", "tags": "11101100101010010100111100111001100011101110011100100000011110100000011022212222111112112111122221212221221222112112221111211121112221221121212111111111111111111111111111", "positions_angstrom": [[9.87, 8.116, 11.643], [9.577, 3.591, 11.742], [6.962, 6.992, 10.87], [8.092, 8.083, 7.889], [0.139, 2.524, 9.194], [8.576, 7.78, 12.626], [3.524, 4.917, 7.914], [3.116, 3.634, 6.97], [2.951, 0.861, 10.592], [4.098, 6.416, 5.422], [4.138, 3.523, 11.724], [0.769, 2.7, 5.993], [2.706, 0.403, 12.127], [2.774, 8.664, 6.392], [2.64, 6.227, 7.555], [7.376, 1.395, 10.013], [5.498, 5.743, 6.054], [0.041, 3.606, 10.403], [1.29, 6.825, 5.466], [4.812, 10.078, 5.986], [4.049, 6.238, 11.425], [4.392, 4.766, 10.744], [9.549, 7.642, 10.13], [3.742, 1.208, 13.087], [6.309, 0.128, 6.18], [5.06, 5.32, 7.561], [5.268, 10.289, 10.484], [0.472, 7.148, 12.334], [3.405, 4.613, 9.48], [6.863, 2.955, 7.624], [2.055, 2.389, 6.949], [4.97, 1.9, 9.072], [2.959, 9.288, 12.34], [10.346, 6.828, 7.807], [1.585, 2.335, 8.507], [8.13, 5.674, 8.902], [1.198, 0.945, 12.371], [6.531, 0.566, 11.179], [6.065, 1.708, 12.218], [6.619, 6.899, 5.998], [10.324, 0.791, 11.495], [10.379, 1.069, 9.884], [5.78, 8.041, 12.938], [3.594, 10.123, 8.421], [2.75, 7.057, 6.161], [8.3, 4.565, 11.347], [5.94, 4.722, 10.254], [7.321, 9.744, 11.69], [6.418, 1.572, 5.421], [9.166, 7.465, 5.566], [9.306, 1.972, 12.015], [3.431, 10.082, 6.815], [10.021, 4.987, 6.056], [7.791, 7.989, 6.281], [2.642, 0.963, 6.451], [6.151, 4.342, 5.447], [6.517, 0.387, 7.765], [2.28, 8.77, 16.729], [10.055, 9.706, 11.656], [4.164, 0.576, 9.586], [4.766, 2.523, 12.849], [9.66, 3.036, 7.976], [7.362, 5.469, 10.357], [9.029, 7.041, 8.728], [10.364, 6.546, 6.196], [6.956, 3.012, 5.99], [6.589, 1.735, 8.651], [8.534, 3.008, 5.594], [9.867, 3.431, 6.401], [10.287, 4.188, 13.06], [7.115, 8.152, 12.012], [7.341, 9.453, 5.728], [6.633, 6.692, 24.184], [9.025, 8.441, 22.176], [3.825, -0.309, 24.131], [6.109, 3.211, 18.645], [6.304, 1.442, 22.373], [10.442, -0.312, 22.662], [6.632, -0.308, 24.184], [3.776, 8.442, 22.174], [0.914, 6.443, 18.616], [7.642, 3.151, 20.218], [5.079, 3.17, 16.95], [3.558, 1.453, 20.088], [0.971, 3.133, 18.825], [7.777, 8.441, 23.761], [4.914, 6.71, 20.533], [8.788, 1.476, 20.01], [5.191, 6.691, 22.657], [7.647, 6.693, 20.32], [3.641, 8.52, 20.078], [10.21, 7.882, 14.939], [7.679, -0.286, 19.999], [6.304, 4.941, 22.372], [3.775, 1.442, 22.175], [1.383, -0.312, 24.187], [3.775, 4.944, 22.175], [2.377, -0.259, 20.436], [9.073, 3.192, 24.136], [8.782, 4.888, 20.117], [2.528, 4.938, 23.762], [6.632, 3.192, 24.186], [1.053, 8.44, 22.374], [0.87, 9.676, 16.77], [7.778, 4.94, 23.762], [2.528, 1.439, 23.762], [10.179, 3.108, 20.536], [7.777, 1.44, 23.762], [1.383, 3.189, 24.19], [3.824, 3.191, 24.13], [7.476, 4.951, 18.45], [5.191, 8.435, 18.71], [9.025, 1.442, 22.178], [6.286, 6.718, 18.832], [10.438, 8.422, 18.658], [3.825, 6.692, 24.133], [10.441, 6.689, 22.662], [5.192, 3.192, 22.658], [4.941, -0.333, 20.513], [2.275, 1.466, 18.444], [7.518, 1.613, 18.128], [3.544, 4.988, 20.026], [1.053, 4.939, 22.375], [5.042, 1.273, 18.677], [2.419, 3.221, 20.306], [2.409, 6.81, 19.942], [1.052, 1.44, 22.377], [8.892, 8.393, 20.059], [4.929, 3.239, 20.382], [2.725, 9.131, 18.292], [1.385, 6.689, 24.187], [2.53, 8.438, 23.761], [10.441, 3.189, 22.663], [7.785, 8.314, 18.28], [9.074, 6.692, 24.137], [9.074, -0.31, 24.135], [10.184, 6.683, 20.476], [1.037, -0.166, 18.897], [5.192, -0.307, 22.659], [9.582, 8.584, 16.746], [6.303, 8.442, 22.371], [10.161, -0.322, 20.508], [9.025, 4.943, 22.177], [8.113, 3.566, 16.334], [6.821, 1.349, 15.045], [0.591, 3.249, 15.0], [4.898, 3.264, 14.231], [1.002, 5.306, 14.931], [1.871, 7.189, 16.901], [2.266, 4.816, 18.321], [7.98, 5.403, 16.402], [2.288, 2.685, 14.944], [3.488, 6.77, 14.131], [8.202, 1.55, 16.09], [9.733, 1.906, 14.928], [3.833, 4.966, 16.069], [10.268, 6.31, 14.001], [4.356, 1.096, 15.817], [0.536, 3.374, 16.791], [6.317, 6.229, 16.541], [8.707, -0.252, 16.385], [6.187, -0.344, 18.659], [3.281, 9.326, 15.65], [10.242, 4.816, 18.759], [10.215, 1.418, 18.576], [9.372, 6.499, 17.059], [4.915, 5.159, 18.554], [8.562, 5.707, 14.571], [6.022, -0.395, 16.901], [3.938, 7.64, 12.698]]}, "run_times": ["melt and quench of 2 cells with the learned potential PET-MAD, 64 runs (170 atoms): 3,037 to 6,193 s each on 4 vCPUs (AMD EPYC, Intel Xeon).", "r²SCAN relaxation, 128 runs (170 atoms): 350 to 2,711 s each on 16 vCPUs (AMD EPYC, Intel Xeon).", "HSE06 single point, 4 runs (170 atoms): 1,071 to 3,193 s each on 16 vCPUs (AMD EPYC, Intel Xeon)."]}